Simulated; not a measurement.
{"property": "XPS core-level shifts at a defect", "host": "silicon", "formula": "Si", "space_group": "Fd-3m", "defect": "Pt on a site of Si next to Zn on a site of Si", "symbol": "Pt_Si–Zn_Si(0)", "charge": 0, "series": ["Core-level shifts of Zn in silicon", "Core-level shifts of the host's atoms around a guest on a site of Si next to Zn on a site of Si in silicon"], "method": "Every value is calculated by DFT, and not measured, in the plane-wave PAW program VASP 6.6.1. The cell has 216 sites, on a lattice from r²SCAN in our DFT code, with one mean-value k-point, a cutoff of 320 eV, a finer grid for the density than usual and the PAW files Pt, Si_GW and Zn. The start is the lowest state of this charge in an earlier search of many sites, shapes and spins, in r²SCAN and HSE06. Its relaxation is in the meta-GGA r²SCAN, as a closed shell. That state's bonds, charges and core levels are used to choose at most three atoms, within 5.5 Å of the defect. On that structure, r²SCAN, the screened hybrid HSE06 and the GGA PBEsol give each one's binding energy as the difference of two total energies (ΔSCF), without and with a whole core hole. Its electron leaves the cell, the valence electrons relax, and the atoms and the other core electrons are held. The hole has no spin, and there is no spin–orbit coupling. Such an energy holds a constant of the PAW file, so only its shift is given, from a reference in the same supercell. Our own code aligns each cell with the perfect one by its far atoms' core levels, and takes out the potential of a charged defect's images, as Kumagai and Oba's point charges (Phys. Rev. B 89, 195205) in the crystal's calculated static permittivity. The warm-ups start from neutral atoms' density, which in a charged cell draws a harmless warning from VASP's mixer (BRMIX).", "definitions": "A positive shift is to a higher binding energy. It's that between two peaks of one sample, with one Fermi level, in the limit of few defects. A defect that moves the Fermi level also moves all the peaks together, which isn't counted. A charged defect's own potential is counted, with no screening by free carriers or by a nearby defect of the other sign. The initial-state part is from the Kohn–Sham core level in the ground state, and the screening part is the rest, which is negative where the electrons screen the hole better than at the reference. The final state is the one that an SCF with a closed shell reached, and there are no satellites, widths or intensities. Few atoms lie beside a dilute defect, so a shift doesn't show that its peak could be seen. A small v is a vacancy.", "lab_check": "This method missed its lab check, whose mark was a mean miss of 25%. On 36 shifts of a host's atom with one or two known bonds changed, r²SCAN's mean miss was 0.63 eV, or 56% of the measured shifts' mean size (59% in HSE06 and 52% in PBEsol). Of the 34 that were measured at 0.3 eV or more, it gave 33 the right sign and 1 almost no shift, but it gave the smaller shift of Si–H in silicon the wrong sign. All are lines of O, C, Si, Ge or As, so no metal's line was checked, and none was measured at a lone defect in a bulk crystal. They are of the same bond at a surface, at an interface or in a film, where its strain, screening and charge differ. Our shift was too large in 13 of the 14 where our defect was charged (mostly O–H), and too small in 15 of the 22 where it was neutral. On 6 shifts between two forms of a guest, mostly in heavily doped or implanted samples, r²SCAN's mean miss was 2.55 eV (89%), with every sign right. Most of that miss is from two shifts in SiO₂ between forms of opposite charge, which it made about 2.5 times too large.", "known_error": "In our tests in r²SCAN, a cell about twice as large moved 35 shifts at 16 charged defects by a mean 0.02 eV (1.5% of their mean size) and at most 0.08, and 12 shifts at 6 neutral ones by a mean 0.04 eV (6%) and at most 0.15, at a deep defect in silicon. A cutoff of 600 eV with harder PAW files for the light elements moved 20 shifts by a mean 0.01 eV (0.7%). Like atoms' core levels in the perfect cells differ by up to 0.04 eV, and mostly by under 0.01, so a shift of under 0.1 eV means little. Searching 61 defects again, with three times the random moves, found a lower state at 7 of their 183 stable charges (4%).", "notes": ["Of the reference Pt_Si(0): In the search for starts, another spin was too close to this closed shell to tell which is lower.", "With one k-point, atoms that should be alike beside a deep defect in silicon can differ in their places and shifts, and the most shifted of them is the one given. ", "In our tests on a few gas molecules, the frozen core of this PAW file for Si made Si 2p shifts about 10% larger than all-electron ΔSCF's in PySCF with bonds to F or Cl, and about 20% with bonds to O."], "lines": [{"line": "Pt 4f", "atom": "Pt1", "which": "the defect's own Pt", "neighbours_in_r²SCAN": "3 Si at 2.35 Å and 1 Zn at 2.48 Å", "against": "the line of Pt_Si(0) in the same crystal", "no_value": {"r²SCAN": "With the core hole, the far atoms feel about half of the usual charge or less, by a rough test of ours. So unless a filled defect level is only polarised, the valence band may have given the defect much of an electron, leaving a hole spread over the cell, whose energy this cell can't give."}}, {"line": "Zn 2p", "atom": "Zn2", "which": "the defect's own Zn", "neighbours_in_r²SCAN": "3 Si at 2.35 Å and 1 Pt at 2.48 Å", "against": "the line of Zn_Si(-2) in the same crystal", "shift_eV": {"r²SCAN": 1.25, "HSE06": 1.33, "PBEsol": 1.1}, "agreement_between_methods": "The three methods agree on the sign. They span 0.23 eV, or 19% of their mean size.", "parts_in_r²SCAN_eV": {"initial_state": 1.19, "screening": 0.06}, "alignment_and_images_included_in_r²SCAN_eV": 0.42, "reference_sites_in_r²SCAN": [{"neighbours": "4 Si at 2.34 Å"}]}, {"line": "Si 2p", "atom": "Si3", "which": "the Si whose bonds the defect changes most, or one of several such, which is on or near a site of its own, 2.3 Å from the nearest part of the defect", "neighbours_in_r²SCAN": "1 Pt at 2.35 Å and 3 Si at 2.37 to 2.38 Å", "against": "the line of Si in the perfect crystal", "note": "With the hole the far atoms feel only part of the charge that they do of a hole in the perfect crystal (72% in r²SCAN and 70% in PBEsol). So some charge may have fallen towards that hole, or another final state may lie close by, and this shift is less sure.", "shift_eV": {"r²SCAN": 0.22, "HSE06": 0.29, "PBEsol": 0.18}, "agreement_between_methods": "The three methods agree on the sign. They span 0.11 eV, or 48% of their mean size.", "parts_in_r²SCAN_eV": {"initial_state": 0.35, "screening": -0.13}, "alignment_and_images_included_in_r²SCAN_eV": -0.03, "reference_sites_in_r²SCAN": [{"neighbours": "4 Si at 2.36 Å"}]}], "structure_in_r²SCAN": {"shape": "One Pt lies on a 4-fold site of Si, with 3 Si at 2.35 Å and 1 Zn at 2.48 Å. One Zn lies 0.32 Å from a 4-fold site of Si, with 3 Si at 2.35 Å and 1 Pt at 2.48 Å. Those two atoms are 2.48 Å apart.", "largest_force_eV_per_Å": 0.02, "triplet_above_the_closed_shell_at_this_structure_and_k_point_eV": 0.85, "nearest_and_most_shifted_atoms": {"columns": "atom, x, y and z (Å from the defect's middle), and initial-state shift (eV; Pt 4f, Si 2p and Zn 2p) from its own site in the perfect crystal, or for one of the defect's own atoms from its reference", "rows": ["Pt1 -0.718 0.713 -0.713 -0.08", "Zn2 0.718 -0.713 0.713 +1.19", "Si3 0.493 2.133 -2.133 +0.35", "Si4 1.906 -1.913 -0.923 -0.30", "Si5 1.906 0.923 1.913 -0.30", "Si6 -2.139 -0.500 -2.145 +0.32", "Si7 -0.925 -1.906 1.906 -0.30", "Si8 -2.140 2.146 0.500 +0.32", "Si9 3.239 -0.509 3.244 -0.01", "Si10 3.239 -3.244 0.509 -0.01", "Si11 0.501 -3.242 3.242 -0.02", "Si12 1.882 3.534 -0.811 +0.00", "Si13 1.882 0.811 -3.534 +0.01", "Si14 -3.539 -1.887 -0.818 +0.00", "Si15 -3.539 0.818 1.888 +0.00", "Si16 -0.817 3.540 1.893 +0.01", "Si17 -2.219 -3.279 0.538 -0.12", "Si18 -2.219 -0.537 3.279 -0.12"]}, "references": {"Pt_Si(0)": "One Pt lies on a 4-fold site of Si, with 4 Si at 2.33 to 2.35 Å.", "Zn_Si(-2)": "One Zn lies on a 4-fold site of Si, with 4 Si at 2.34 Å."}, "primitive_cell_Å": ["0.0000 2.7221 -2.7221", "-2.7221 -2.7221 0.0000", "0.0000 2.7221 2.7221"], "supercell_matrix": [[-3, -6, -3], [-3, 0, 3], [-3, 0, -3]], "nearest_image_Å": 16.3}, "run_times": ["r²SCAN relaxation in VASP, with core levels and a triplet's single point, 3 runs (216 atoms): 1,396 to 3,446 s each on 16 vCPUs (AMD EPYC).", "r²SCAN relaxation of the perfect cell in VASP, with core levels (216 atoms): 389 s on 16 vCPUs (AMD EPYC).", "r²SCAN single point in VASP, and its Bader charges in critic2 (216 atoms): 1,097 s on 16 vCPUs (AMD EPYC).", "r²SCAN single points without a core hole and with each, in VASP, from a semilocal warm-up, 4 runs (216 atoms): 463 to 3,258 s each on 16 vCPUs (AMD EPYC).", "HSE06 single point without a core hole, in VASP, from a semilocal warm-up, 3 runs (216 atoms): 1,060 to 1,263 s each on 16 vCPUs (AMD EPYC).", "HSE06 single point with a core hole, in VASP, from a semilocal warm-up, 4 runs (216 atoms): 829 to 1,103 s each on 16 vCPUs (AMD EPYC, Intel Xeon).", "PBEsol single points without a core hole and with each, in VASP, from a semilocal warm-up, 3 runs (216 atoms): 338 to 1,172 s each on 16 vCPUs (AMD EPYC, Intel Xeon).", "PBEsol single point without a core hole, in VASP, from a semilocal warm-up (216 atoms): 176 s on 16 vCPUs (AMD EPYC)."]}